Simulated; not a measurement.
{"material": "amorphous SiO₂/largely crystalline HfO₂ with an oxide layer of 50% Ce and 50% Dy", "family": "dipole layers between amorphous silica and largely crystalline hafnia", "design": {"dopant": "Ce", "codopant": "Dy", "share": 50}, "added_cations_1e14_per_cm2": {"Ce": 3.63, "Dy": 3.63}, "method": "Learned potentials made this structure. NEP89 quenched the two films, and PET-MAD relaxed them, and then, with every mass set to 25 u, melted the middle of the stack at 5000 K, held it at 3200 K for 4.5 ps, cooled it to 1400 K in 9 ps and then to 100 K, and relaxed it. r²SCAN in our DFT code at 500 eV (PAW, Γ point, dipole correction) then relaxed it for up to 12 steps, towards 0.12 eV/Å. Atoms tagged 0 stayed where the potentials put them, and those tagged 2 moved as one body. The undoped stacks' and crystalline oxides' values were calculated beforehand in our DFT code, with the same PAW files. A threshold shift is the vacuum step of a blank, which is the same stack with a layer of HfO₂, less this stack's. The learned potential is poor for open 4f shells, so it melted Y in place of Dy, and only the DFT relaxation tells the two apart. There Dy is trivalent, with its 4f electrons held in the core, so their levels are left out of the gap.", "check_against_measurements": "This method missed its check: for six elements, differences between mean shifts were 0.32 V off, where 0.25 was allowed and predicting no change gives 0.44. That supports a large change's direction, and not its size. The other quantities are unchecked. No measured shift was compared for Ce. Measured with Dy alone, in other stacks: about −0.25 V from a 1 nm cap, of which an unknown share reached the interface (Van Elshocht et al., Journal of Vacuum Science and Technology B 27, 209, 2009).", "limits": "There is no silicon channel, gate metal or fixed charge, and the layer was put at the interface by hand. The potentials have no explicit long-range electrostatics. PET-MAD's energies favour large dipoles more than r²SCAN's do, so it probably exaggerates differences between layers. The slab's free faces can set its gap. The melt's height is fixed by an assumed volume for each oxide, which the added thickness mostly repeats.", "note": "This is one small glass. Its step scatters from glass to glass by 0.6 to 1.2 V, depending on the layer, so only the mean of many is a prediction. A state's shares are as our DFT code divides it among the atoms, and another division would give other shares.", "caution": "Some of these results are doubtful; see the notes after them.", "zero_of_the_shifts": "The blank only adds HfO₂ to HfO₂, which should shift nothing, yet its vacuum step lies 0.26 ± 0.05 V from that of the stack with no layer, for an unknown cause. So the zero of these shifts is unsure by about that much, and those from the blank were mostly more negative than the measured ones.", "threshold_shift_of_all_cells_V": {"mean": -0.493, "standard_error": 0.064, "cells": 121, "mean_from_the_stack_with_no_layer": -0.224}, "r2SCAN": {"vacuum_step_hafnia_less_silica_eV": -0.973, "slab_gap_eV": 1.402, "highest_filled_state_shares": {"O": 0.95, "Si": 0.0, "Hf": 0.04, "Dy": 0.0, "Ce": 0.0}, "lowest_empty_state_shares": {"O": 0.04, "Si": 0.0, "Hf": 0.0, "Dy": 0.0, "Ce": 0.96}, "threshold_shift_V": 0.005, "largest_force_left_eV_per_angstrom": 0.199, "dopants": {"Ce": {"effective_coordination_number": 4.95, "oxygen_bond_angstrom": 2.235, "share_of_its_oxygens_on_Si": 0.44, "share_of_its_oxygens_on_Hf": 0.44}, "Dy": {"effective_coordination_number": 5.47, "oxygen_bond_angstrom": 2.299, "share_of_its_oxygens_on_Si": 0.3, "share_of_its_oxygens_on_Hf": 0.75}}, "Si_O_Si_bridges": 41, "oxygens_on_one_Si": 14, "O_O_bonds": 0}, "structure_from_the_learned_potentials": {"cell_angstrom": [10.5, 10.5, 30.0], "elements": "O O O Si O O Si O O Si Si Si O O Si Si O Si O Si O Si Si Si O O Si O Si O O O Si Si O O Si O O Si O O Si O O O O O O O O O O Si O Si Si O O Si O O O O O O O O Si O O O O Hf Hf O O O O O O O O Hf Hf O O Hf O O O Hf O O O O Hf Hf O O O O Hf O Hf O O O Hf O Hf Hf O O O O O Hf Hf Hf O O O Hf Hf O O Hf O Hf O O O Hf O Hf O O O O Hf O Hf O O O Dy Ce Ce O O O O O O O O O O Dy Dy Dy Ce Ce O O", "tags": "0110111100111100010000100000110111010111101111010000110011100111100010102121122122212112121111111122221112222122121112211221221112222211211222111111111111111111111111", "positions_angstrom": [[9.99, 1.163, 5.686], [6.926, 0.936, 11.332], [8.409, 8.552, 14.824], [6.334, 0.602, 7.476], [10.292, 8.125, 9.597], [7.642, 5.157, 12.996], [2.91, 4.812, 14.466], [0.464, 9.191, 11.722], [8.33, 4.993, 8.178], [7.31, 4.896, 9.442], [0.072, 1.584, 9.527], [4.361, 8.477, 10.265], [8.355, 9.317, 10.857], [0.35, 2.772, 10.561], [10.016, 8.405, 8.066], [2.273, 7.023, 7.296], [2.165, 5.665, 6.398], [7.724, 6.41, 11.983], [5.89, 4.426, 8.762], [10.462, 2.546, 6.475], [2.137, 4.033, 8.467], [7.879, 7.685, 6.252], [3.972, 5.649, 11.728], [8.198, 4.75, 6.562], [9.816, 9.944, 7.566], [5.176, 10.099, 6.924], [4.969, 8.501, 7.146], [7.59, 0.715, 6.457], [4.106, 9.682, 17.039], [7.137, 6.167, 10.449], [8.616, 7.689, 7.69], [5.174, 4.609, 11.847], [9.972, 4.116, 10.809], [9.701, 8.421, 11.058], [2.608, 6.528, 8.821], [10.071, 4.29, 12.399], [9.007, 10.452, 6.24], [1.224, 6.556, 18.019], [2.748, 4.994, 10.91], [7.833, 0.208, 10.206], [2.489, 0.226, 12.207], [3.49, 7.952, 6.701], [6.974, 8.445, 14.046], [9.237, 7.076, 11.834], [9.092, 1.091, 9.873], [6.548, 9.973, 13.582], [8.546, 9.016, 5.489], [8.37, 3.973, 10.379], [6.987, 0.029, 8.841], [0.841, 7.789, 7.345], [8.214, 6.169, 5.719], [1.482, 3.083, 6.114], [4.37, 7.094, 11.122], [5.83, 0.158, 12.251], [6.249, 7.796, 6.408], [5.566, 3.624, 7.363], [1.911, 5.217, 9.556], [6.875, 7.602, 12.674], [1.161, 0.427, 9.812], [2.477, 4.132, 6.882], [10.492, 2.224, 8.058], [1.382, 8.014, 14.423], [4.976, 1.349, 12.938], [2.825, 9.021, 10.226], [3.416, 5.932, 13.285], [5.664, 2.043, 7.676], [4.088, 3.887, 6.735], [4.992, 8.235, 8.734], [1.739, 9.968, 11.006], [6.736, 4.058, 6.315], [0.327, 5.258, 9.963], [9.41, 3.754, 6.132], [3.471, 0.519, 22.497], [1.103, 4.041, 20.042], [2.059, 5.775, 22.982], [3.176, 7.55, 19.267], [3.157, 5.781, 15.762], [8.68, 2.277, 24.462], [8.681, 9.273, 24.463], [4.867, 5.807, 20.886], [0.944, 0.526, 22.697], [6.195, 4.027, 22.697], [0.622, 9.276, 24.509], [9.932, 5.54, 17.817], [9.975, 0.525, 24.089], [3.17, 4.336, 18.859], [1.955, 9.477, 20.81], [2.06, 9.275, 22.983], [4.654, 1.91, 20.108], [8.68, 5.777, 24.464], [5.712, 9.821, 17.345], [8.217, 3.962, 20.299], [2.181, 2.382, 20.817], [8.552, 0.69, 18.787], [7.435, 2.169, 20.924], [8.017, 2.324, 13.834], [4.608, 7.71, 20.611], [3.254, 6.075, 17.818], [8.723, 7.52, 22.505], [3.43, 9.273, 24.455], [8.723, 0.521, 22.506], [0.621, 2.276, 24.51], [10.073, 1.89, 18.132], [3.137, 10.194, 18.251], [10.275, 7.869, 15.444], [6.196, 0.528, 22.697], [3.47, 4.023, 22.499], [0.942, 4.025, 22.694], [4.723, 7.525, 24.084], [1.367, 4.441, 14.453], [7.311, 9.277, 22.99], [2.058, 2.277, 22.982], [7.767, 9.386, 20.859], [5.869, 2.276, 24.51], [4.763, 9.806, 20.454], [8.438, 6.968, 18.144], [6.305, 7.774, 19.468], [4.722, 0.525, 24.083], [9.975, 4.025, 24.088], [1.31, 8.696, 18.783], [9.948, 2.628, 20.121], [0.945, 7.525, 22.696], [6.196, 7.527, 22.699], [4.298, 3.998, 20.505], [4.723, 4.025, 24.083], [5.87, 5.775, 24.511], [7.594, 5.792, 20.939], [6.412, 3.93, 17.586], [2.096, 5.445, 20.951], [7.31, 2.277, 22.989], [3.428, 2.274, 24.453], [3.43, 5.777, 24.454], [0.623, 5.774, 24.509], [9.975, 7.525, 24.088], [9.834, 5.95, 15.844], [8.287, 7.516, 20.158], [3.472, 7.521, 22.498], [6.313, 1.931, 17.679], [0.366, 8.851, 17.013], [8.72, 4.024, 22.506], [7.31, 5.776, 22.991], [5.87, 9.278, 24.51], [3.133, 0.537, 20.216], [9.918, 5.277, 19.921], [6.174, 3.966, 19.584], [0.579, 3.742, 18.017], [7.358, 1.34, 15.795], [9.967, 3.467, 14.315], [6.239, 3.484, 13.352], [5.161, 9.558, 11.233], [6.456, 3.417, 15.583], [3.819, 3.486, 14.289], [9.323, 2.006, 16.263], [5.332, 5.689, 17.479], [3.649, 10.174, 15.533], [10.134, 8.467, 19.841], [0.779, 0.465, 18.896], [0.923, 1.762, 14.21], [8.349, 4.065, 18.124], [3.474, 7.844, 14.726], [6.416, 7.609, 17.278], [9.786, 0.071, 20.607], [2.84, 1.337, 13.991], [6.435, 0.66, 19.575], [5.85, 7.874, 15.052], [3.872, 8.032, 16.898]]}, "structure_after_r2SCAN": {"cell_angstrom": [10.5, 10.5, 30.0], "elements": "O O O Si O O Si O O Si Si Si O O Si Si O Si O Si O Si Si Si O O Si O Si O O O Si Si O O Si O O Si O O Si O O O O O O O O O O Si O Si Si O O Si O O O O O O O O Si O O O O Hf Hf O O O O O O O O Hf Hf O O Hf O O O Hf O O O O Hf Hf O O O O Hf O Hf O O O Hf O Hf Hf O O O O O Hf Hf Hf O O O Hf Hf O O Hf O Hf O O O Hf O Hf O O O O Hf O Hf O O O Dy Ce Ce O O O O O O O O O O Dy Dy Dy Ce Ce O O", "tags": "0110111100111100010000100000110111010111101111010000110011100111100010102121122122212112121111111122221112222122121112211221221112222211211222111111111111111111111111", "positions_angstrom": [[9.99, 1.163, 5.686], [6.814, 1.043, 11.251], [7.872, 8.636, 14.861], [6.334, 0.602, 7.476], [10.23, 8.142, 9.605], [7.591, 5.239, 12.963], [2.798, 4.908, 14.379], [0.42, 9.259, 11.68], [8.33, 4.993, 8.178], [7.31, 4.896, 9.442], [0.036, 1.647, 9.547], [4.269, 8.557, 10.197], [8.315, 9.408, 10.886], [0.325, 2.859, 10.558], [10.016, 8.405, 8.066], [2.273, 7.023, 7.296], [2.165, 5.665, 6.398], [7.657, 6.493, 11.95], [5.89, 4.426, 8.762], [10.462, 2.546, 6.475], [2.137, 4.033, 8.467], [7.879, 7.685, 6.252], [3.844, 5.77, 11.691], [8.198, 4.75, 6.562], [9.816, 9.944, 7.566], [5.176, 10.099, 6.924], [4.969, 8.501, 7.146], [7.59, 0.715, 6.457], [3.816, 10.021, 16.666], [7.145, 6.196, 10.402], [8.616, 7.689, 7.69], [5.091, 4.798, 11.815], [9.948, 4.211, 10.758], [9.644, 8.492, 11.056], [2.608, 6.528, 8.821], [10.069, 4.497, 12.323], [9.007, 10.452, 6.24], [0.804, 6.817, 17.805], [2.674, 5.004, 10.885], [7.79, 0.28, 10.214], [2.496, 0.154, 12.202], [3.49, 7.952, 6.701], [6.572, 8.562, 13.862], [9.166, 7.174, 11.864], [9.055, 1.171, 9.897], [6.225, 10.103, 13.434], [8.546, 9.016, 5.489], [8.348, 3.976, 10.376], [6.987, 0.029, 8.841], [0.841, 7.789, 7.345], [8.214, 6.169, 5.719], [1.482, 3.083, 6.114], [4.229, 7.224, 11.12], [5.609, 0.35, 12.107], [6.249, 7.796, 6.408], [5.566, 3.624, 7.363], [1.872, 5.232, 9.52], [6.746, 7.697, 12.521], [1.144, 0.523, 9.828], [2.477, 4.132, 6.882], [10.492, 2.224, 8.058], [0.917, 8.205, 14.244], [4.775, 1.602, 12.714], [2.72, 9.059, 10.094], [3.148, 6.046, 13.177], [5.664, 2.043, 7.676], [4.088, 3.887, 6.735], [4.992, 8.235, 8.734], [1.699, 10.0, 10.966], [6.736, 4.058, 6.315], [0.276, 5.317, 9.851], [9.41, 3.754, 6.132], [3.04, 0.808, 22.156], [0.721, 4.35, 19.759], [1.628, 6.064, 22.641], [2.782, 7.873, 18.938], [2.66, 6.024, 15.564], [8.249, 2.566, 24.12], [8.25, 9.562, 24.122], [4.484, 6.12, 20.523], [0.513, 0.815, 22.356], [5.764, 4.316, 22.356], [0.191, 9.566, 24.168], [9.526, 5.753, 17.534], [9.544, 0.814, 23.748], [2.793, 4.614, 18.563], [1.623, 9.698, 20.485], [1.629, 9.564, 22.641], [4.226, 2.202, 19.899], [8.25, 6.066, 24.123], [5.459, 10.098, 16.839], [7.821, 4.228, 19.977], [1.748, 2.674, 20.486], [8.167, 1.024, 18.23], [7.087, 2.371, 20.566], [7.84, 2.296, 13.716], [4.184, 8.028, 20.29], [2.87, 6.362, 17.562], [8.292, 7.809, 22.163], [2.999, 9.562, 24.114], [8.292, 0.81, 22.165], [0.19, 2.565, 24.169], [9.859, 2.131, 17.855], [3.011, 10.703, 17.9], [9.851, 8.077, 15.291], [5.765, 0.817, 22.355], [3.039, 4.312, 22.158], [0.511, 4.314, 22.353], [4.292, 7.814, 23.742], [1.487, 3.985, 14.287], [6.88, 9.566, 22.648], [1.627, 2.566, 22.64], [7.3, 9.714, 20.493], [5.438, 2.565, 24.169], [4.362, 10.1, 20.147], [8.073, 7.234, 17.819], [5.874, 8.076, 19.09], [4.292, 0.814, 23.741], [9.544, 4.314, 23.747], [0.85, 8.882, 18.583], [9.552, 2.857, 19.789], [0.514, 7.814, 22.355], [5.765, 7.816, 22.357], [3.914, 4.303, 20.207], [4.292, 4.314, 23.742], [5.439, 6.064, 24.17], [7.186, 6.076, 20.592], [5.987, 4.199, 17.301], [1.699, 5.784, 20.61], [6.879, 2.566, 22.647], [2.997, 2.563, 24.111], [2.999, 6.066, 24.112], [0.192, 6.063, 24.167], [9.544, 7.814, 23.747], [9.587, 6.118, 15.58], [7.819, 7.81, 19.816], [3.041, 7.81, 22.156], [5.741, 2.208, 17.398], [-0.041, 9.146, 16.8], [8.289, 4.313, 22.165], [6.879, 6.065, 22.649], [5.439, 9.567, 24.169], [2.645, 0.842, 19.857], [9.517, 5.506, 19.637], [5.796, 4.211, 19.306], [0.233, 4.009, 17.73], [7.171, 1.478, 15.849], [9.741, 3.427, 14.108], [6.121, 3.595, 13.27], [5.01, 9.722, 11.084], [6.563, 3.635, 15.438], [3.973, 3.786, 14.35], [9.227, 2.208, 15.976], [4.936, 5.957, 17.146], [3.28, 10.484, 15.181], [9.661, 8.79, 19.586], [0.524, 0.71, 18.683], [0.563, 1.666, 13.761], [7.939, 4.327, 17.829], [3.016, 8.108, 14.44], [6.062, 7.878, 16.891], [9.205, 0.447, 20.235], [2.548, 1.692, 13.736], [5.904, 0.955, 19.28], [5.344, 7.947, 14.695], [3.5, 8.374, 16.595]]}, "notes_on_the_results": {"known_limit": "Where our DFT code holds a lanthanide's 4f shell in the core, it uses pslibrary's PAW files with an added f projector. That projector was set by agreement with VASP, so a repeat in VASP isn't wholly independent. "}, "run_times": ["melt and quench of 2 cells with the learned potential PET-MAD, 64 runs (166 atoms): 2,069 to 6,482 s each on 4 vCPUs (AMD EPYC, Intel Xeon).", "r²SCAN relaxation in our DFT code, 128 runs (166 atoms): 449 to 12,205 s each on 16 vCPUs (AMD EPYC, Intel Xeon).", "HSE06 single point in our DFT code, 3 runs (166 atoms): 586 to 864 s each on 16 vCPUs (AMD EPYC, Intel Xeon)."]}